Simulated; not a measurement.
{"formula": "Sr3Bi2V3O14", "space_group": "P-1", "property": "Bader charges", "method": {"name": "r²SCAN, with Bader's analysis of the density", "program": "our DFT code", "known_error": "In our tests on over 100 crystals, our DFT code's and VASP's mean charges of an element differed by 0.01 e in the median, and by about 0.3 e at most, in perchlorates, where our DFT code's match a calculation with all the electrons."}, "notes": ["Sites are numbered by element in the order of the structure's list, and are given only where an element's atoms differ by 0.05 e or more.", "A Bader charge is not an oxidation state: in a salt it's usually smaller, and in an alloy it also counts how the atoms share the space.", "Our own script averages the atoms' charges, and gives any maximum of the density on a bond between two like atoms of a non-metal or metalloid to those atoms.", "Electrons between the atoms, as in an electride, count as an atom's unless the density has a maximum there.", "The values leave out spin–orbit coupling."], "caution": "The crystal's structure or ground state is in some doubt; see the notes after the results.", "structure": {"cell": {"a": 7.039, "b": 7.122, "c": 13.819, "alpha": 96.7, "beta": 97.23, "gamma": 108.57}, "sites": [["Sr", "2i", 0.2483, 0.2082, 0.4566], ["Sr", "2i", 0.26, 0.6586, 0.6821], ["Sr", "2i", 0.2547, 0.0888, 0.9412], ["Bi", "2i", 0.2467, 0.9055, 0.2005], ["Bi", "2i", 0.2449, 0.379, 0.1828], ["V", "2i", 0.1987, 0.6616, 0.4177], ["V", "2i", 0.2624, 0.6136, 0.9422], ["V", "2i", 0.2611, 0.1516, 0.7058], ["O", "2i", 0.0258, 0.3422, 0.5536], ["O", "2i", 0.0883, 0.1897, 0.7778], ["O", "2i", 0.1298, 0.0782, 0.1033], ["O", "2i", 0.1546, 0.4016, 0.9876], ["O", "2i", 0.1092, 0.6737, 0.8514], ["O", "2i", 0.1335, 0.4396, 0.3343], ["O", "2i", 0.147, -0.0106, 0.6003], ["O", "2i", 0.2942, 0.8724, 0.364], ["O", "2i", 0.349, 0.818, 0.0361], ["O", "2i", 0.3517, 0.2017, 0.2781], ["O", "2i", 0.3685, 0.6561, 0.5156], ["O", "2i", 0.3993, 0.0357, 0.7771], ["O", "2i", 0.416, 0.3726, 0.6842], ["O", "2i", 0.4727, 0.6069, 0.8944]], "relaxed_in": "r²SCAN", "starting_structure": "a calculated one from the Materials Project"}, "values": {"mean_charges_e": {"Sr": 1.68, "Bi": 2.08, "V": 2.24, "O": -1.14}, "charges_of_unlike_sites_e": {"O1": -1.08, "O2": -1.15, "O3": -1.2, "O4": -1.06, "O5": -1.16, "O6": -1.16, "O7": -1.11, "O8": -1.12, "O9": -1.14, "O10": -1.21, "O11": -1.16, "O12": -1.17, "O13": -1.08, "O14": -1.13}, "mean_basin_volumes_Å3": {"Sr": 16.8, "Bi": 17.9, "V": 7.4, "O": 15.2}}, "ground_state": {"method": "r²SCAN", "program": "our DFT code", "energy_above_hull_meV_per_atom": 50, "magnetic_order": "none"}, "notes_on_the_results": {"notes": ["The remaining notes are on the crystal's structure and ground state.", "The crystal's relaxation moved far from the starting structure.", "The ground state's Fermi level lies about 0.2 eV below a gap of about 2.9 eV, with 2 holes between them for every 44 atoms. A functional without exact exchange, or a high symmetry, can spread out a carrier that the real crystal traps."]}, "run_times": {"this_property": ["Our DFT code, r²SCAN single point with Bader charges (44 atoms, 168 k-points): 3.0 min on 16 vCPUs (Intel Xeon)."]}}